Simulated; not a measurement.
{"formula": "KB3O5", "space_group": "P2_1/c", "property": "relaxed structure and ground state", "method": {"name": "revPBE", "program": "dft", "in_general": "The crystal is relaxed with density functional theory in a plane-wave PAW code, using revPBE, a GGA functional, with spin. DFT starts from a learned potential's guess (PET-MAD or PET-OMat) where that lies near the starting structure, and from the starting structure too where the guess goes far. A few collinear magnetic orders are tried wherever a moment survives, and the relaxation keeps the starting symmetry unless such an order lowers it. All this is at 0 K, for perfectly ordered crystals, without zero-point energy, spin–orbit coupling, a Hubbard U or long-range dispersion forces."}, "structure": {"cell": {"a": 9.803, "b": 6.786, "c": 21.568, "beta": 93.73}, "sites": [["K", "4e", 0.0791, 0.0035, 0.256], ["K", "4e", 0.233, 0.7081, 0.5387], ["K", "4e", 0.4141, 0.676, 0.3861], ["B", "4e", 0.0203, 0.2061, 0.1119], ["B", "4e", 0.1044, 0.135, 0.8976], ["B", "4e", 0.1384, 0.012, 0.4183], ["B", "4e", 0.203, 0.0804, 0.665], ["B", "4e", 0.25, 0.2452, 0.5682], ["B", "4e", 0.3181, 0.2496, 0.9595], ["B", "4e", 0.3599, 0.684, 0.2142], ["B", "4e", 0.4215, -0.0061, 0.279], ["B", "4e", 0.4771, 0.1985, 0.3706], ["O", "4e", 0.0202, -0.0045, 0.8691], ["O", "4e", 0.0619, 0.1659, 0.389], ["O", "4e", 0.0859, 0.1939, 0.6685], ["O", "4e", 0.1005, 0.6819, 0.9131], ["O", "4e", 0.1193, 0.1834, 0.0627], ["O", "4e", 0.2287, 0.9297, 0.7059], ["O", "4e", 0.2247, 0.0935, 0.9308], ["O", "4e", 0.2561, 0.0509, 0.4543], ["O", "4e", 0.2936, 0.1247, 0.6187], ["O", "4e", 0.3319, 0.8517, 0.2559], ["O", "4e", 0.3468, 0.2076, 0.0268], ["O", "4e", 0.3853, 0.0742, 0.3363], ["O", "4e", 0.4033, 0.7426, 0.6536], ["O", "4e", 0.4493, 0.236, 0.9287], ["O", "4e", 0.4636, 0.5542, 0.2475]], "relaxed_in": "revPBE", "starting_structure": "one from the Crystallography Open Database (Filatov et al., 2004), in which we moved two misplaced O atoms to complete its borate groups", "before_relaxation": {"space_group": "P2_1/c", "cell": {"a": 9.319, "b": 6.648, "c": 21.094, "beta": 94.38}, "sites": [["K", "4e", 0.0681, 0.0364, 0.2601], ["K", "4e", 0.2305, 0.6987, 0.5378], ["K", "4e", 0.4034, 0.6857, 0.3836], ["B", "4e", 0.0176, 0.2026, 0.112], ["B", "4e", 0.106, 0.1423, 0.9003], ["B", "4e", 0.1471, 0.0038, 0.4208], ["B", "4e", 0.2006, 0.0729, 0.6672], ["B", "4e", 0.255, 0.2394, 0.5708], ["B", "4e", 0.3315, 0.2496, 0.9634], ["B", "4e", 0.3526, 0.7031, 0.2159], ["B", "4e", 0.4161, 0.0157, 0.279], ["B", "4e", 0.4854, 0.2147, 0.3722], ["O", "4e", 0.0178, 0.0047, 0.8698], ["O", "4e", 0.0616, 0.157, 0.3927], ["O", "4e", 0.0824, 0.194, 0.6693], ["O", "4e", 0.1127, 0.6931, 0.9129], ["O", "4e", 0.1206, 0.1919, 0.0627], ["O", "4e", 0.2214, 0.916, 0.7075], ["O", "4e", 0.2298, 0.0962, 0.9343], ["O", "4e", 0.2695, 0.0461, 0.4576], ["O", "4e", 0.2992, 0.1155, 0.6224], ["O", "4e", 0.3292, 0.8743, 0.2507], ["O", "4e", 0.36, 0.2093, 0.0316], ["O", "4e", 0.3835, 0.098, 0.3376], ["O", "4e", 0.3934, 0.7232, 0.6542], ["O", "4e", 0.4656, 0.2299, 0.9328], ["O", "4e", 0.4668, 0.5771, 0.2489]]}}, "values": {"volume_Å3_per_atom": 13.26, "density_g_per_cm3": 2.11, "formation_energy_eV_per_atom": -2.305, "band_gap_eV": 5.31, "least_direct_gap_eV": 5.31, "magnetic_order": "none"}, "notes_on_the_results": {"notes": ["Relaxed KB₃O₅: space group P2_1/c, 108 atoms in the primitive cell, 13.26 Å³ per atom, 2.11 g/cm³", "Neighbours: K1 has 8 O at 2.68 to 3.49 Å [1 more O at 3.61 Å]. K2 has 10 O at 2.91 to 3.58 Å [2 more O at 3.91 to 3.97 Å]. K3 has 10 O at 2.82 to 3.49 Å [4 more O at 4.03 to 4.10 Å]. B1, B6 and B7 have 4 O at 1.48 to 1.51 Å. B2, B3, B4, B5, B8 and B9 have 3 O at 1.36 to 1.42 Å. O1 and O5 have 2 B at 1.37 to 1.49 Å (123 to 132° apart) and 1 K at 2.81 to 2.94 Å. O2, O8, O12 and O13 have 2 B at 1.37 to 1.49 Å (120 to 123° apart) and 2 K (1 at 2.91 to 3.09 and 1 at 3.37 to 3.49 Å). O3, O7 and O11 have 2 B at 1.37 to 1.51 Å (119 to 123° apart) and 2 K at 2.72 to 3.10 Å. O4, O6, O9 and O14 have 2 B at 1.36 to 1.50 Å (120 to 137° apart) and 2 K at 2.96 to 3.49 Å. O10 has 2 B at 1.38 and 1.49 Å (128° apart) and 2 K at 2.68 and 3.11 Å. O15 has 2 B at 1.36 and 1.49 Å (122° apart) and 1 K at 3.17 Å. The shortest K–B distance is 3.16 Å and K–K 3.73 Å.", "DFT ends in this structure both from the starting structure and from a learned potential's guess.", "Formation energy: −2.305 eV per atom, from bcc K (space group Im-3m), α-rhombohedral B (space group R-3m) and O₂ molecules.", "Magnetism: no moments survive from a start with parallel spins.", "Band gap (revPBE): 5.31 eV, direct, at Γ."]}, "run_times": {"this_calculation": ["The learned potential PET-MAD, first guess at the structure, which DFT may not use (108 atoms): 45 s on 4 vCPUs (AMD EPYC).", "revPBE single point, 3 runs (108 atoms): from 21 s to 45 s (both of those: 8 k-points, spin-polarised) on 16 vCPUs (AMD EPYC), summing to 96 s.", "revPBE relaxation, 2 runs (108 atoms): 28 s (8 k-points, 8 steps) and 38 s (9 k-points, 7 steps) on 16 vCPUs (AMD EPYC).", "revPBE single point with band energies, 3 runs (108 atoms, 8 k-points): from 20 s (bands at 11 k-points) to 70 s (bands at 10 k-points) on 16 vCPUs, summing to 2.2 min.", "Together these used 81 vCPU-minutes."]}}